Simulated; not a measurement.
{"formula": "Ba3Au4Ge4", "space_group": "Immm", "property": "Bader charges", "method": {"name": "r²SCAN, with Bader's analysis of the density", "program": "our DFT code", "known_error": "In our tests on over 100 crystals, our DFT code's and VASP's mean charges of an element differed by 0.01 e in the median, and by about 0.3 e at most, in perchlorates, where our DFT code's match a calculation with all the electrons."}, "notes": ["Sites are numbered by element in the order of the structure's list, and are given only where an element's atoms differ by 0.05 e or more.", "A Bader charge is not an oxidation state: in a salt it's usually smaller, and in an alloy it also counts how the atoms share the space.", "Our own script averages the atoms' charges, and gives any maximum of the density on a bond between two like atoms of a non-metal or metalloid to those atoms.", "Electrons between the atoms, as in an electride, count as an atom's unless the density has a maximum there.", "The values leave out spin–orbit coupling."], "structure": {"cell": {"a": 4.591, "b": 4.741, "c": 25.899}, "sites": [["Ba", "2a", 0, 0, 0], ["Ba", "4j", 0.5, 0, 0.1494], ["Au", "4i", 0, 0, 0.2489], ["Au", "4j", 0.5, 0, 0.4026], ["Ge", "4i", 0, 0, 0.4516], ["Ge", "4j", 0.5, 0, 0.3005]], "relaxed_in": "r²SCAN", "starting_structure": "a calculated one from the Open Quantum Materials Database"}, "values": {"mean_charges_e": {"Ba": 1.32, "Au": -0.79, "Ge": -0.21}, "charges_of_unlike_sites_e": {"Au1": -0.67, "Au2": -0.9, "Ge1": -0.47, "Ge2": 0.06}, "mean_basin_volumes_Å3": {"Ba": 26.6, "Au": 27.5, "Ge": 23.1}}, "ground_state": {"method": "r²SCAN", "program": "our DFT code", "energy_above_hull_meV_per_atom": 21, "magnetic_order": "none"}, "run_times": {"this_property": ["Our DFT code, r²SCAN single point with Bader charges (11 atoms, 324 k-points): 1.7 min on 4 vCPUs (Intel Xeon)."]}}